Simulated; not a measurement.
{"formula": "Na3Sr2RuO6", "space_group": "C2/m", "property": "Bader charges", "method": {"name": "r²SCAN, with Bader's analysis of the density", "program": "our DFT code", "known_error": "In our tests on over 100 crystals, our DFT code's and VASP's mean charges of an element differed by 0.01 e in the median, and by about 0.3 e at most, in perchlorates, where our DFT code's match a calculation with all the electrons."}, "notes": ["A Bader charge is not an oxidation state: in a salt it's usually smaller, and in an alloy it also counts how the atoms share the space.", "Our own script averages the atoms' charges, and gives any maximum of the density on a bond between two like atoms of a non-metal or metalloid to those atoms.", "The remaining notes are on the crystal's structure and ground state.", "r²SCAN can choose the wrong magnetic order, or give one to a crystal that really has none."], "caution": "The crystal's structure or ground state is in some doubt; see the notes after the results.", "structure": {"cell": {"a": 5.914, "b": 10.413, "c": 5.783, "beta": 109.42}, "sites": [["Na", "2a", 0, 0, 0], ["Na", "4g", 0, 0.3568, 0], ["Sr", "4h", 0, 0.1687, 0.5], ["Ru", "2d", 0, 0.5, 0.5], ["O", "4i", 0.2867, 0, 0.7038], ["O", "8j", 0.2055, 0.3642, 0.7167]], "relaxed_in": "r²SCAN", "starting_structure": "a calculated one, made by putting other elements into a structure from the Materials Project or the Crystallography Open Database and relaxing it with the learned potential PET-OMat"}, "values": {"mean_charges_e": {"Na": 0.86, "Sr": 1.55, "Ru": 2.04, "O": -1.29}, "mean_basin_volumes_Å3": {"Na": 8.8, "Sr": 16.6, "Ru": 10.3, "O": 16.3}}, "ground_state": {"method": "r²SCAN", "program": "our DFT code", "energy_above_hull_meV_per_atom": 37, "magnetic_order": "antiferromagnetic"}, "notes_on_the_results": {"notes": ["The remaining notes are on the crystal's structure and ground state.", "Without a U, the gap in r²SCAN of a compound with moments on an open d shell can be several times too narrow.", "The ground state leaves out spin–orbit coupling, which is strong on Ru, and can change or remove the moments, and with them the order and any gap."]}, "run_times": {"this_property": ["Our DFT code, r²SCAN single point with Bader charges (24 atoms, 147 k-points, spin-polarised): 88 s on 16 vCPUs (Intel Xeon)."]}}